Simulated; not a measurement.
{"formula": "Ba3Sn2As4", "space_group": "C2/c", "property": "Bader charges", "method": {"name": "r²SCAN+rVV10, with Bader's analysis of the density", "program": "our DFT code", "known_error": "In our tests on over 100 crystals, our DFT code's and VASP's mean charges of an element differed by 0.01 e in the median, and by about 0.3 e at most, in perchlorates, where our DFT code's match a calculation with all the electrons."}, "notes": ["Sites are numbered by element in the order of the structure's list, and are given only where an element's atoms differ by 0.05 e or more.", "A Bader charge is not an oxidation state: in a salt it's usually smaller, and in an alloy it also counts how the atoms share the space.", "Our own script averages the atoms' charges, and gives any maximum of the density on a bond between two like atoms of a non-metal or metalloid to those atoms.", "The values leave out spin–orbit coupling."], "caution": "The crystal's structure or ground state is in some doubt; see the notes after the results.", "values": {"mean_charges_e": {"Ba": 1.37, "Sn": 0.53, "As": -1.29}, "charges_of_unlike_sites_e": {"Ba1": 1.34, "Ba2": 1.4, "Ba3": 1.37, "As1": -1.4, "As2": -1.19}, "mean_basin_volumes_Å3": {"Ba": 29.6, "Sn": 26.0, "As": 40.0}}, "structure": {"cell": {"a": 10.062, "b": 17.969, "c": 7.806, "beta": 121.5}, "sites": [["Ba", "4e", 0, 0.0607, 0.25], ["Ba", "4e", 0, 0.5631, 0.25], ["Ba", "4e", 0, 0.8128, 0.25], ["Sn", "8f", 0.1616, 0.3242, 0.3454], ["As", "8f", 0.2423, 0.0599, 0.7507], ["As", "8f", 0.2449, 0.1937, 0.2651]], "relaxed_in": "r²SCAN+rVV10", "starting_structure": "a calculated one from the Open Quantum Materials Database"}, "ground_state": {"method": "r²SCAN+rVV10", "program": "our DFT code", "energy_above_hull_meV_per_atom": 22, "magnetic_order": "none"}, "notes_on_the_results": {"notes": ["The remaining notes are on the crystal's structure and ground state.", "The crystal lies 22 meV per atom above another structure of this formula, a measured one (COD 7223828) in space group P2_1/c.", "At its size, the gap in r²SCAN+rVV10 is typically 20 to 40% too narrow, by our tests, and can be under half the real one."]}, "run_times": {"this_property": ["Our DFT code, r²SCAN+rVV10 single point with Bader charges (18 atoms, 75 k-points): 31 s on 16 vCPUs (AMD EPYC)."]}}